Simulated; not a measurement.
{"formula": "Bi2TiO5", "space_group": "Cmc2_1", "property": "piezoelectric response", "method": {"name": "r²SCAN, from the Berry phases and stresses of strained cells, the Born charges and the vibrations at Γ, at 0 K", "program": "dft", "known_error": "In our tests of r²SCAN on three crystals like wurtzite, d₃₃ was 2 to 20% from the measured one, and a soft crystal's coefficients, or those whose electrons' and atoms' parts largely cancel, can be much further off."}, "notes": ["The coefficients are the independent ones of one domain, in Voigt's notation, with x along a and y in the plane of a and b. e is for a held strain, and d for a free crystal.", "The values leave out spin–orbit coupling.", "The remaining notes are on the crystal's structure and ground state.", "With spin–orbit coupling a gap in r²SCAN is usually too narrow, so it needn't be nearer the real one than the gap without."], "caution": "The crystal's structure or ground state is in some doubt; see the notes after the results.", "values": {"largest_longitudinal_e_C_per_m2": 2.12, "largest_longitudinal_d_pC_per_N": 25.3, "largest_shear_d_pC_per_N": 22.3, "size_of_hydrostatic_d_pC_per_N": 45.6, "largest_longitudinal_g_mV_m_per_N": 59.0, "largest_thickness_coupling_k2_percent": 13.6, "largest_shear_thickness_coupling_k2_percent": 5.1, "largest_clamped_film_e31f_C_per_m2": 1.64, "largest_harvesting_figure_GPa": 6.6, "e_C_per_m2": {"e15": -0.24, "e24": 0.79, "e31": 1.4, "e32": 1.55, "e33": 2.12}, "d_pC_per_N": {"d15": -6.6, "d24": 22.3, "d31": 6.7, "d32": 13.6, "d33": 25.3}, "elastic_constants_GPa": {"C11": 89.2, "C12": 43.2, "C13": 8.5, "C22": 99.1, "C23": -3.6, "C33": 83.4, "C44": 35.3, "C55": 36.3, "C66": 58.2}}, "structure": {"cell": {"a": 15.939, "b": 5.596, "c": 5.562}, "sites": [["Bi", "8b", 0.1693, 0.2063, 0], ["Ti", "4a", 0, 0.3087, 0.4531], ["O", "4a", 0, 0.4205, 0.7658], ["O", "8b", 0.094, 0.1467, 0.3856], ["O", "8b", 0.2458, 0.0297, 0.7122]], "relaxed_in": "r²SCAN", "starting_structure": "a calculated one from the Materials Project"}, "ground_state": {"method": "r²SCAN", "program": "dft", "energy_above_hull_meV_per_atom": 14, "magnetic_order": "none"}, "notes_on_the_results": {"notes": ["The longitudinal e is largest in size along c, at +2.12 C/m². Of that, −0.55 comes from the electrons with the atoms held, and +2.67 from the atoms' shifts, to which the vibration at 97 cm⁻¹ (57% Bi and 37% O, by kinetic energy) gives +1.62.", "A plate's most nearly longitudinal thickness vibration has a coupling k² of up to 13.6%, with the plate's normal along (x, y, z) = (0.00, 0.41, 0.91). Along it, the static permittivity with the cell held is 39.1, and the stiffness against stretching is 79 GPa. A shear thickness vibration's k² is up to 5.1%, with the normal along b. Its motion is along (x, y, z) = (0.00, 0.00, 1.00), with an e of 0.79 C/m² in size and a stiffness at zero field of 35.3 GPa. The static permittivity along that normal is 36.7.", "In a film that its substrate holds in the plane, the transverse coefficient e₃₁,f, which is the charge on its faces for a stretch in the plane, is up to 1.64 C/m² in size, with the film's normal along c. With that normal, e₃₁,f is +1.64 C/m² for a stretch along (x, y, z) = (0.00, 1.00, 0.00), against +1.18 for one across that. Of the +1.64, +0.32 comes from the electrons with the atoms held, and +1.32 from the atoms' shifts, to which the vibration at 97 cm⁻¹ (57% Bi and 37% O, by kinetic energy) gives +1.19. The harvesting figure e₃₁,f²/ε is up to 6.6 GPa, with the normal along c, where the film's relative permittivity is 45.6.", "In size, the largest longitudinal d is 25.3 pC/N, along c. The largest voltage coefficient g of a plate with electrodes on its faces, which is d over the free crystal's permittivity, both along its normal, is 59.0 mV m/N, along (x, y, z) = (0.00, 0.42, 0.91). The largest shear coefficient of any cut is 22.3 pC/N in size, with the field along b, and the shear in a plane that contains the field. The hydrostatic coefficient, which is the polarisation that an equal pressure on all sides gives, is 45.6 pC/N in size. For a field along the polar axis, in whichever sense gives the larger result, the least of the three principal strain coefficients is 6.7 pC/N, so the crystal swells in every direction.", "The remaining notes are on the crystal's structure and ground state.", "Only estimates put some other structures of this formula higher, so one may still be lower. They rest partly on a stored DFT result in the DFT code's r²SCAN+rVV10, shifted by a fit to the scale of the DFT code's r²SCAN, and partly on a structure that a learned potential relaxed, and DFT didn't.", "Without spin–orbit coupling, a wide gap in r²SCAN of an oxide of Bi is typically within about 10% of the measured edge of absorption."]}, "run_times": {"this_property": ["r²SCAN DFPT Γ-point phonons, permittivity and Born charges with their ground state (16 atoms, 36 k-points, further k-points of its own for the field's response): 47 s on 16 vCPUs (AMD EPYC).", "r²SCAN single point with Berry-phase polarisation, 7 runs (16 atoms, 5×5×5 k-mesh): 52 to 78 s each on 4 vCPUs (AMD EPYC), summing to 8.0 min.", "Together these used 44 vCPU-minutes."]}}